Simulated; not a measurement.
{"property": "core-level binding energies and their shifts (XPS)", "surface": "bare Cu(111)", "series": ["Core levels after adsorption of the compounds MCp3 on bare Cu(111), changing the central atom M", "Core levels after adsorption of ScCp3 on the metals, nitrides and oxides that meet in selective deposition, changing the surface"], "slab": "The slab was cut from the bulk crystal, with 4 atomic layers. The lowest 2 are held at the bulk's places. Here its cell has 64 Cu, Sc, 15 C and 15 H in all, on 0.88 nm², which makes 1.14 of the added species per nm².", "definition": "A binding energy is the energy that takes one electron out of that atom's core shell, with the other electrons relaxed and the nuclei held, as in the main line of an X-ray photoelectron spectrum (XPS). It counts from the Fermi level. For a shift from a gas, the clean face's work function is added. A shift is this line less the other, so that a positive one is a higher binding energy. Its initial-state part is the change in the depth of the shell's Kohn–Sham level without a hole, and its final-state part is the rest, which is negative where the hole is better screened. Satellites, multiplets and vibrations are left out.", "method": "Plane-wave PAW DFT in VASP 6.6.1, in r²SCAN, RPBE and PBEsol, all on that one structure, with a cutoff of 450 eV, real-space projectors, Gaussian smearing of 0.15 eV, a shifted 4×4 mesh, and the Coulomb kernel cut off across the vacuum. The PAW files are Cu, Sc_sv, C and H. Each energy is the difference of two self-consistent total energies, with and without the hole (ΔSCF). The hole is spherical and has no spin, and the rest of the core is frozen. The runs have no spin. The electron goes to the Fermi level. Our own classical correction, for a charge and its mirror image with the calculated dipole, takes out the repulsion of the hole's periodic images. Charges are Bader's, from critic2, and count the hole's own. They're only a rough guide to a shift, since a hole makes its atom's basin swell, and the border between two atoms of one element moves easily. So a species' gain of Bader electrons overstates what the hole draws from the slab, most of all where its atom is bonded to the surface. A bond here is a distance within about 0.4 Å of the sum of two covalent radii.", "scale": "The calculation gives only differences, so each functional is made to match one measured line of each element, which no shift depends on: Sc 2p3/2 at 398.3 eV from the Fermi level in scandium (as given by NIST Technical Note 1289); C 1s at 290.84 eV in CH4 gas (as given by Wang and Chong, 2025); Cu 2p3/2 at 932.7 eV from the Fermi level in copper (as given by the X-Ray Data Booklet).", "known_errors": "Our lab check was on faces of metals, clean and with atoms or small molecules. r²SCAN missed 19 measured shifts of the substrate's own top atoms by 0.07 eV on average, or 20% of their mean size (RPBE by 0.06 eV and PBEsol by 0.06 eV), and by 0.1 at most, and had the right sign in 15 of the 15 of 0.2 eV or more. It missed 34 binding energies by 0.20 eV on average, or 0.05% (RPBE by 0.26 eV and PBEsol by 0.27 eV), and by 0.7 at most. In a change of those from one species or surface to another it missed by 0.29 eV, or 23% of the changes' mean size. That met our own marks. It had no case like this one, with such a species on this sort of substrate, so these values' errors may be larger. A transition metal's own line in a compound is less sure: r²SCAN missed 6 measured shifts of Ti, Cr, Fe and Co between gases by 0.45 eV on average, or 18% (HSE06 by 0.30 eV). The scale of Sc is set in a metallic crystal, and carries over to other materials less well. On such scales r²SCAN's binding energies of gases were off from measurements by -0.1 to +0.1 eV for Sn, -1.2 to -0.3 eV for Ti, -1.1 to -0.3 eV for Cr, +0.3 to +0.4 eV for Fe and +0.2 to +0.9 eV for Co (at most 0.3%), and no other element was tested. A distance between such a line and another element's has that error too, and shifts between like compounds should be surer. On the molecules by which we chose the PAW files, r²SCAN's shifts differed on average from those of all-electron PySCF, whose whole core relaxes, by 0.06 eV for Sc (3%; 3 molecules; 0.05 eV in the final-state part alone), 0.05 eV for C (1%; 10 molecules; 0.03 eV in the final-state part alone) and 0.09 eV for Cu (16%; 3 molecules; 0.10 eV in the final-state part alone). In tests on Al, Cu or Ru, a line moved by 0.02 eV on average and 0.07 at most with the holes twice as far apart, at the same coverage (6 holes, in PBEsol); by 0.01 eV on average and 0.02 at most with a finer k-mesh (6 holes, in PBEsol); by 0.04 eV on average and 0.14 at most with a cutoff of 600 eV and exact projectors (6 holes, in r²SCAN). At the top of a tall species the holes' distance moved one by 0.11 eV. No thicker slab of a metal was tested. No shift of a surface species from a free molecule was checked against measurements, and such a one also has the error of the face's vacuum level. The lines are for this coverage, and include the field of the species in the other cells. In three PBEsol tests outside metals, a quarter of the coverage moved a line by 0.14 to 0.37 eV, or 14 to 27% of the species' change to the vacuum level. A line also depends on its structure: bonds 0.02 Å shorter moved one molecule's Hf 4f by 0.22 eV.", "doubts_on_the_structure": ["It counts as whole, but has 4 Sc–C bonds stretched by over 18%, and so has gone part of the way to a reaction."], "substrate": {"about": "Its own lines are of a hole in a supercell of 64 atoms of the bulk crystal, at the slab's calculated lattice. The scales' crystals have lattices of their own, so even a pure metal's line can differ a little from the one that sets its scale.", "binding_energy_eV": {"Cu 2p3/2": {"r²SCAN": 932.8, "RPBE": 932.81, "PBEsol": 932.81}}, "clean_face's_work_function_eV": {"r²SCAN": 4.85, "RPBE": 4.61, "PBEsol": 4.92}, "work_function_with_the_species_in_r²SCAN_eV": 3.31}, "lines": [{"line": "Sc 2p3/2", "atom": "Sc1", "which_is": "Sc in ScCp3, bonded to H and 11 C, and to Cu of the surface", "atoms_like_it_with_itself": 1, "bond_lengths_ang": {"H": [2.12], "C": "2.46 to 2.62", "surface Cu": [3.4]}, "height_over_the_clean_face's_outermost_heavy_atom_ang": 3.4, "binding_energy_eV": {"r²SCAN": 399.53, "RPBE": 399.41, "PBEsol": 399.36}, "shifts": [{"from": "free ScCp3's Sc bonded to 15 C", "eV": {"r²SCAN": -1.36, "RPBE": -1.52, "PBEsol": -1.34}, "initial-state_part_in_r²SCAN_eV": 1.25, "final-state_part_in_r²SCAN_eV": -2.61}], "in_r²SCAN": {"bader_charge_without_and_with_the_hole_e": [1.72, 1.42], "species'_gain_of_bader_electrons_with_the_hole": 1.06, "correction_for_the_hole's_images_already_included_eV": 0.0}}, {"line": "C 1s", "atom": "C2", "which_is": "C in ScCp3, bonded to H, 2 C and Sc, and to Cu of the surface", "atoms_like_it_with_itself": 1, "bond_lengths_ang": {"H": [1.12], "C": [1.44, 1.44], "Sc": [2.62], "surface Cu": [2.38]}, "height_over_the_clean_face's_outermost_heavy_atom_ang": 2.3, "binding_energy_eV": {"r²SCAN": 284.15, "RPBE": 284.12, "PBEsol": 284.22}, "shifts": [{"from": "free ScCp3's C bonded to H, 2 C and Sc", "eV": {"r²SCAN": -0.61, "RPBE": -0.78, "PBEsol": -0.58}, "initial-state_part_in_r²SCAN_eV": 1.94, "final-state_part_in_r²SCAN_eV": -2.55}], "in_r²SCAN": {"bader_charge_without_and_with_the_hole_e": [-0.24, -1.26], "species'_gain_of_bader_electrons_with_the_hole": 0.73, "correction_for_the_hole's_images_already_included_eV": 0.0}}, {"line": "C 1s", "atom": "C3", "which_is": "C in ScCp3, bonded to H and 2 C, and to Cu of the surface", "atoms_like_it_with_itself": 2, "bond_lengths_ang": {"H": [1.08], "C": [1.41, 1.43], "surface Cu": [2.25]}, "height_over_the_clean_face's_outermost_heavy_atom_ang": 2.3, "binding_energy_eV": {"r²SCAN": 284.23, "RPBE": 284.21, "PBEsol": 284.26}, "shifts": [{"from": "free ScCp3's C bonded to H, 2 C and Sc", "eV": {"r²SCAN": -0.53, "RPBE": -0.69, "PBEsol": -0.54}, "initial-state_part_in_r²SCAN_eV": 1.72, "final-state_part_in_r²SCAN_eV": -2.25}], "in_r²SCAN": {"bader_charge_without_and_with_the_hole_e": [-0.12, -1.26], "species'_gain_of_bader_electrons_with_the_hole": 0.7, "range_of_the_like_atoms'_initial-state_shifts_from_this_one_eV": [0.0, 0.07], "correction_for_the_hole's_images_already_included_eV": -0.01}}, {"line": "C 1s", "atom": "C4", "which_is": "C in ScCp3, bonded to H, 2 C and Sc", "atoms_like_it_with_itself": 10, "bond_lengths_ang": {"H": [1.08], "C": [1.41, 1.42], "Sc": [2.46]}, "height_over_the_clean_face's_outermost_heavy_atom_ang": 4.5, "doubt": "The hole draws much of an electron from the slab, although it lies over 4 Å above the surface. That state may be weak in a spectrum, whose main line would then lie higher.", "binding_energy_eV": {"r²SCAN": 284.84, "RPBE": 284.8, "PBEsol": 284.83}, "shifts": [{"from": "free ScCp3's C bonded to H, 2 C and Sc", "eV": {"r²SCAN": 0.08, "RPBE": -0.11, "PBEsol": 0.03}, "initial-state_part_in_r²SCAN_eV": 1.7, "final-state_part_in_r²SCAN_eV": -1.62}], "in_r²SCAN": {"bader_charge_without_and_with_the_hole_e": [-0.25, -1.29], "species'_gain_of_bader_electrons_with_the_hole": 0.78, "range_of_the_like_atoms'_initial-state_shifts_from_this_one_eV": [-0.12, 0.04], "correction_for_the_hole's_images_already_included_eV": -0.06}}, {"line": "C 1s", "atom": "C5", "which_is": "C in ScCp3, bonded to H and 2 C", "atoms_like_it_with_itself": 2, "bond_lengths_ang": {"H": [1.08], "C": [1.41, 1.43]}, "height_over_the_clean_face's_outermost_heavy_atom_ang": 2.4, "binding_energy_eV": {"r²SCAN": 284.22, "RPBE": 284.2, "PBEsol": 284.25}, "shifts": [{"from": "free ScCp3's C bonded to H, 2 C and Sc", "eV": {"r²SCAN": -0.53, "RPBE": -0.71, "PBEsol": -0.56}, "initial-state_part_in_r²SCAN_eV": 1.85, "final-state_part_in_r²SCAN_eV": -2.38}], "in_r²SCAN": {"bader_charge_without_and_with_the_hole_e": [-0.14, -1.24], "species'_gain_of_bader_electrons_with_the_hole": 0.69, "range_of_the_like_atoms'_initial-state_shifts_from_this_one_eV": [0.0, 0.18], "correction_for_the_hole's_images_already_included_eV": -0.01}}, {"line": "Cu 2p3/2", "atom": "Cu6", "which_is": "surface Cu bonded to 9 Cu, and to Sc of the species", "atoms_like_it_with_itself": 1, "bond_lengths_ang": {"Cu": "2.46 to 2.56", "species Sc": [3.4]}, "height_over_the_clean_face's_outermost_heavy_atom_ang": 0.0, "binding_energy_eV": {"r²SCAN": 932.64, "RPBE": 932.65, "PBEsol": 932.64}, "shifts": [{"from": "the substrate's own line", "eV": {"r²SCAN": -0.16, "RPBE": -0.16, "PBEsol": -0.18}, "initial-state_part_in_r²SCAN_eV": -0.18, "final-state_part_in_r²SCAN_eV": 0.02}], "in_r²SCAN": {"bader_charge_without_and_with_the_hole_e": [-0.19, 0.27], "correction_for_the_hole's_images_already_included_eV": 0.0}}, {"line": "Cu 2p3/2", "atom": "Cu7", "which_is": "surface Cu bonded to 9 Cu, and to C of the species", "atoms_like_it_with_itself": 3, "bond_lengths_ang": {"Cu": "2.50 to 2.62", "species C": [2.25]}, "height_over_the_clean_face's_outermost_heavy_atom_ang": 0.1, "binding_energy_eV": {"r²SCAN": 932.71, "RPBE": 932.7, "PBEsol": 932.7}, "shifts": [{"from": "the substrate's own line", "eV": {"r²SCAN": -0.1, "RPBE": -0.11, "PBEsol": -0.11}, "initial-state_part_in_r²SCAN_eV": -0.16, "final-state_part_in_r²SCAN_eV": 0.06}], "in_r²SCAN": {"bader_charge_without_and_with_the_hole_e": [0.12, 0.61], "range_of_the_like_atoms'_initial-state_shifts_from_this_one_eV": [-0.05, 0.05], "correction_for_the_hole's_images_already_included_eV": 0.0}}], "agreement_of_the_functionals": {"shifts_whose_sign_they_agree_on": 5, "shifts_whose_sign_they_disagree_on": 0, "other_shifts_within_0.1_eV_of_zero_in_one_or_more": 2, "their_mean_span": "0.14 eV, or 28% of the shifts' mean size"}, "clean_face's_top_atoms'_binding_energies_in_r²SCAN_eV": ["Cu bonded to 9 Cu, 0.0 Å deep: 932.48", "Cu bonded to 12 Cu, 2.0 Å deep: 932.77"], "structure": {"about": "In Å, with z along the outward normal. The atoms with lines are numbered, and the rest of the species and the slab's nearest atoms follow.", "cell_ang": [[10.07, 0.0, 0.0], [-5.035, 8.721, 0.0], [0.0, 0.0, 23.0]], "atoms": ["Sc1 0.00 0.00 0.00", "C2 2.27 0.73 -1.08", "C3 4.58 0.55 -1.05", "C4 -1.85 1.16 1.14", "C5 4.24 1.94 -0.98", "Cu6 -0.50 0.29 -3.34", "Cu7 4.61 0.27 -3.28", "C -0.43 2.44 -0.11", "C -1.70 1.82 -0.10", "C -0.69 1.39 1.91", "C 0.19 2.18 1.14", "H -0.03 3.03 -0.92", "H -2.41 1.84 -0.91", "H -2.72 0.60 1.45", "H -0.51 1.04 2.91", "H 1.18 2.51 1.44", "C 2.84 2.06 -1.05", "C 3.37 -0.19 -1.14", "H 2.29 2.97 -0.90", "H 1.30 0.54 -1.59", "H 3.30 -1.27 -1.09", "H 5.55 0.13 -0.83", "H 4.93 2.74 -0.79", "C -0.91 -1.93 1.24", "C -0.57 -2.41 -0.04", "C 0.84 -2.33 -0.19", "C 1.37 -1.80 1.01", "C 0.30 -1.55 1.89", "H -1.90 -1.87 1.65", "H -1.26 -2.78 -0.80", "H 1.39 -2.65 -1.06", "H 2.41 -1.61 1.21", "H 0.38 -1.16 2.89", "Cu 2.01 0.29 -3.40", "Cu 3.29 2.53 -3.29", "Cu 3.30 -1.90 -3.42", "Cu -2.96 0.29 -3.40", "Cu -1.74 -1.87 -3.36", "Cu 5.84 -1.90 -3.41", "Cu 0.76 -1.88 -3.41", "Cu -1.75 2.49 -3.42", "Cu -1.72 1.02 -5.44", "Cu -0.47 -1.15 -5.43", "Cu 0.75 2.51 -3.45", "Cu 5.83 2.50 -3.41", "Cu 3.32 1.03 -5.35", "Cu 4.57 -1.14 -5.41", "Cu 5.81 1.01 -5.40", "Cu 0.79 1.02 -5.43", "Cu 7.07 4.66 -3.41", "Cu -0.48 4.67 -3.40", "Cu -0.48 -4.03 -3.42", "Cu 7.06 -4.03 -3.40", "Cu 7.09 -1.16 -5.42", "Cu -0.47 3.21 -5.45", "Cu 2.05 -1.15 -5.43"]}, "run_times": ["the ground state of a slab in VASP, in PBEsol and then RPBE and then r²SCAN (95 atoms): 1,915 s on 16 vCPUs (AMD EPYC).", "a core hole of a slab in VASP, in PBEsol and then RPBE and then r²SCAN, 7 runs (95 atoms): 1,975 to 2,915 s each on 16 vCPUs (AMD EPYC, Intel Xeon)."]}